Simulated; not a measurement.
{"formula": "YMn2Al2C", "space_group": "P4/mmm", "property": "magnetocrystalline anisotropy and orbital moments", "method": {"name": "r²SCAN with spin–orbit coupling, in the projected form, by second variation, summed by tetrahedra, without the spins' canting", "program": "dft", "known_error": "On 20 ferromagnetic metals in our tests, given their measured structures and orders, it had the measured easy direction for 16 and the anisotropy constant within a factor of two for 10, but another order can reverse its sign. r²SCAN has no unique form for spins that can tilt. On 60 random magnets with small cells, in the DFT code but with smearing, older PAW data and coarser k-meshes, the spin–orbit part in its multicollinear form, which we trust less, differed from the projected form's by a median of 21%, and had the other sign for 6."}, "notes": ["The anisotropy is for 0 K, and includes the dipolar energy. We haven't tested the orbital moments against measurements.", "The remaining notes are on the crystal's structure and ground state.", "r²SCAN can give a metal moments that are too large, or that the real one lacks, and can choose the wrong order."], "values": {"anisotropy_constant_MJ_per_m3": -0.027, "anisotropy_energy_meV_per_magnetic_atom": -0.0078, "easy_plane_at_right_angles_to": "c", "direction_is_clear_of_the_k_point_error": true, "orbital_moments_μB": {"spins along c": {"Mn": 0.01, "Al": -0.002, "C": -0.003}, "spins along a": {"Mn": 0.011, "Al": -0.001, "C": 0.001}}}, "structure": {"cell": {"a": 4.021, "c": 5.651}, "sites": [["Y", "1a", 0, 0, 0], ["Mn", "2e", 0, 0.5, 0.5], ["Al", "2h", 0.5, 0.5, 0.2234], ["C", "1b", 0, 0, 0.5]], "relaxed_in": "r²SCAN", "starting_structure": "a calculated one from the Alexandria database"}, "ground_state": {"method": "r²SCAN", "program": "dft", "energy_above_hull_meV_per_atom": 101, "magnetic_order": "antiferromagnetic"}, "notes_on_the_results": {"notes": ["In the calculated order, spins are parallel out to 4.02 Å, and opposed in all of the Mn–Mn pairs at 5.65 Å and in none at 5.69 Å. The real crystal's pattern can be another.", "Spin–orbit coupling is added to the collinear state by second variation. In r²SCAN the spin moments within atomic spheres are Mn ±2.61, Al ±0.10, C ±0.24 μB.", "The spins lie in the plane at right angles to c. Along c they cost 0.0078 meV per magnetic atom more, so K = −0.0272 MJ/m³, to within about 0.0075 from the k-points and how they are summed.", "In meV per magnetic atom, the energy along a less that along c is made of +0.104 from spin–orbit coupling in second variation with smearing, +0.000 from removing the smearing and −0.112 from the dipolar fields between the atoms (without a sample's shape). Half the change in each element's spin–orbit energy is Y −0.003, Mn +0.107, Al +0.002, C −0.001. That splits what two elements cause together equally between them, and would add up to the first part if second order were exact.", "Orbital moments are means over a site's atoms, projected on orthogonalised (Löwdin) atomic orbitals, in second variation, and positive where parallel to the atom's spin.", "The dipolar part is summed over the spin density of the run without spin–orbit coupling. It leaves out each atom's field on itself, taking an atom to be all the points that lie nearest to it. With touching spheres as the atoms, it would be −0.103 meV per magnetic atom, in place of −0.112.", "In its projected form, r²SCAN sees the spin density only along the direction that is being tested, so a tilt of the spins away from that direction has no exchange field. Symmetry lets the spins cant when they lie along some of these directions. The projected form leaves out the energy of that canting, which can exceed the whole anisotropy, and reverse its sign.", "The finest k-mesh has 1,600 points. The directions' energies are summed on it by tetrahedra, which have no smearing but converge more slowly with the k-mesh. The density, the spin and orbital moments and the elements' shares have a Gaussian smearing of 0.1 eV. The PAW data and the cutoff, of 528 eV, are the defaults of the DFT code."]}, "run_times": {"this_property": ["r²SCAN single point (12 atoms, 200 k-points, spin-polarised): 14 s on 4 vCPUs (Intel Xeon).", "NumPy and SciPy, dipolar sum over the spin density: 5 s on 4 vCPUs (Intel Xeon).", "r²SCAN single point with force-theorem magnetic anisotropy, continued from the converged state (12 atoms, 200 k-points, 1,600-point k-mesh for the non-self-consistent bands, spin-polarised): 2.2 min on 4 vCPUs (Intel Xeon).", "Together these used 10 vCPU-minutes."]}}